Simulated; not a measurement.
{"formula": "AlGeSe3", "space_group": "P-31m", "property": "band gap under pressure", "method": {"name": "r²SCAN+rVV10, from cells of slightly less and more volume with the shape and atoms relaxed, at 0 K", "program": "our DFT code", "known_error": "In our tests of r²SCAN on nine mostly stiff crystals without moments, the gap's dE/d ln V was on average 1.0 eV from the measured one and its dE/dP 7 meV per GPa, though a soft crystal's error per GPa can be many times that."}, "notes": ["Its molecules, chains or layers are only weakly bound to one another, so the modulus, and any slope per GPa, is rough.", "The remaining notes are on the crystal's structure and ground state.", "The gap in r²SCAN+rVV10 is typically 20 to 30% too narrow, by our tests."], "caution": "Some of these results are doubtful; see the notes after them.", "structure": {"cell": {"a": 6.364, "c": 6.694}, "sites": [["Al", "2c", "1/3", "2/3", 0], ["Ge", "2e", 0, 0, 0.174], ["Se", "6k", 0.3641, 0, 0.2441]], "relaxed_in": "r²SCAN+rVV10", "starting_structure": "a calculated one, made by putting other elements into a structure from the Materials Project or the Crystallography Open Database and relaxing it with the learned potential PET-OMat"}, "values": {"gap_slope_with_pressure_meV_per_GPa": -25.9, "gap_slope_with_log_volume_eV": 0.68, "least_direct_gap_slope_with_log_volume_eV": null, "hydrostatic_bulk_modulus_GPa": 26.4}, "ground_state": {"method": "r²SCAN+rVV10", "program": "our DFT code", "energy_above_hull_meV_per_atom": 12, "band_gap_eV": 1.68, "magnetic_order": "none"}, "repeats": [{"of": "a calculation under pressure", "report": ["Where the record gives no value, any figure that this repeat has for it isn't a value either.", "This is VASP's calculation of the response to pressure, in r²SCAN+rVV10, after the crystal was relaxed again.", "Under pressure: with 2% less and more volume (steps of 0.02 in ln V), and the shape and atoms relaxed, the pressure changes by +0.57 and −0.50 GPa, which is a bulk modulus of 26.5 GPa.", "The r²SCAN+rVV10 gap changes by −16 meV when squeezed and by +11 meV when stretched, so dE/d ln V is 0.67 eV and dE/dP is −25.2 meV per GPa.", "The least direct gap changes by −65 meV when squeezed and by +35 meV when stretched. Those make no single slope. The squeezed side alone gives a dE/d ln V of 3.27 eV and the stretched side 1.74, and neither counts as a result.", "To allow for noise, this repeat takes a kink 1.5 times as large as a first run would. It may leave a strained cell's shape less fully relaxed, and doesn't refine its search for the band edges."], "run_times": {"this_calculation": ["The learned potential PET-OMat, finite-difference Hessian to precondition DFT's relaxation, 4 runs (10 atoms): 10 to 12 s each on 4 vCPUs (AMD EPYC), summing to 43 s."]}}], "notes_on_the_results": {"notes": ["With 2% less and more volume (steps of 0.02 in ln V), and the shape and atoms relaxed, the pressure changes by +0.59 and −0.46 GPa, which is a bulk modulus of 26.4 GPa. Each 1% of volume changes a by 0.11% and c by 0.77%.", "The r²SCAN+rVV10 gap changes by −15 meV when squeezed and by +12 meV when stretched, so dE/d ln V is 0.68 eV and dE/dP is −25.9 meV per GPa.", "The least direct gap changes by −66 meV when squeezed and by +43 meV when stretched. Those make no single slope. The squeezed side alone gives a dE/d ln V of 3.31 eV and the stretched side 2.15, and neither counts as a result.", "A slope of under 1 eV in the volume is within the method's error, so even its sign is unsure."]}, "run_times": {"this_property": ["Our DFT code, r²SCAN+rVV10 relaxation in a fixed cell, 5 runs (10 atoms, 192 k-points): from 8 s (1 step) to 14 s (4 steps) on 16 vCPUs (AMD EPYC), summing to 55 s.", "Our DFT code, r²SCAN+rVV10 single point with band energies, 3 runs (10 atoms, 4×4×4 k-mesh, bands at 21 k-points): 10 to 11 s each on 4 vCPUs (AMD EPYC), summing to 32 s.", "Together these used 17 vCPU-minutes."]}}